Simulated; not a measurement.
{"formula": "K2MnSi4O10", "space_group": "P-1", "property": "orbital make-up of the electronic states", "method": {"name": "r²SCAN+U (U = 1.7 eV on Mn), with Löwdin's projections of the states", "program": "our DFT code", "known_error": "In our tests on eleven compounds of Cr to Ni, VASP's U, which acts on other orbitals than our DFT code's, gave the d states 1 to 9 points more of the valence edge, in one made the lowest empty state another band's, and moved the d states' centre up by up to 0.4 eV and the anion's p down by up to 0.6 in the five where those were compared, while another choice of orbitals often changes a share by 10 to 60% of itself."}, "notes": ["Our DFT code projects the states on free atoms' orbitals, made orthogonal by Löwdin's method, and our own script averages over energy, so counts and shares are approximate.", "A shell's centre is the mean energy of the middle 80% of its filled states, over all its element's atoms, and its marks are the means around their 10% and 90% points. Its count includes its share of the bonds, so a formally empty shell has one too.", "What a shell has below the lowest energy that is counted, as in the 2s bands of N, O and F, is left out, so its count can be short.", "Energies are from the valence-band top, and states are counted down to −12 eV, or −17 for K 3p. A shell may have gaps between its marks, so its centre is a mean and needn't be a level. Weight in a distant band can pull a mark far out, and the centre too.", "The U lowers the filled states of the shell that it acts on and raises the empty ones, so these figures depend on its size.", "The shares of the highest filled and the lowest empty state are means over any states that are degenerate with them. Those within 0.3 eV can differ, since a flatter band nearby can outweigh that state.", "The remaining notes are on the crystal's structure and ground state.", "In our tests on oxides of divalent Mn or Ni, the gap in r²SCAN with a U was mostly too narrow, by up to 1.8 eV.", "r²SCAN+U can choose the wrong magnetic order, or give one to a crystal that really has none."], "caution": "Some of these results are doubtful; see the notes after them.", "values": {"filled_shells": {"K 3p": {"electrons_per_atom": 6.0, "centre_eV": -12.9, "lower_mark_eV": -13.4, "upper_mark_eV": -12.4}, "Mn 3d": {"electrons_per_atom": 5.2, "centre_eV": -2.08, "lower_mark_eV": -4.7, "upper_mark_eV": -0.4}, "Si 3p": {"electrons_per_atom": 0.9, "centre_eV": -6.4, "lower_mark_eV": -9.1, "upper_mark_eV": -3.4}, "O 2p": {"electrons_per_atom": 5.2, "centre_eV": -4.49, "lower_mark_eV": -8.3, "upper_mark_eV": -2.3}}, "shares_within_0.3_eV_of_the_valence_band_top_percent": {"Mn 3d": 58, "O 2p": 35, "Si 3p": 2, "the rest": 6}, "shares_within_0.3_eV_of_the_conduction_band_bottom_percent": {"O 2p": 2, "Si 3p": 1, "Mn 3d": 1, "the rest": 95}, "shares_of_the_highest_filled_state_percent": {"Mn 3d": 56, "O 2p": 37, "Si 3p": 2, "the rest": 5}, "shares_of_the_lowest_empty_state_percent": {"O 2p": 1, "Si 3p": 1, "the rest": 98}, "other_spins_edge_below_the_valence_band_top_eV": 1.79, "other_spins_edge_above_the_conduction_band_bottom_eV": 0.14, "top_and_bottom_have_opposite_spins": false}, "structure": {"cell": {"a": 7.121, "b": 8.225, "c": 10.097, "alpha": 104.54, "beta": 101.35, "gamma": 113.29}, "sites": [["K", "2i", 0.1726, 0.3109, 0.499], ["K", "2i", 0.2306, 0.7331, 0.917], ["Mn", "2i", 0.2486, 0.1981, 0.0909], ["Si", "2i", 0.1132, 0.8775, 0.2393], ["Si", "2i", 0.2755, 0.6019, 0.2941], ["Si", "2i", 0.311, 0.1277, 0.7591], ["Si", "2i", 0.424, 0.8108, 0.6316], ["O", "2i", 0.0781, 0.1247, 0.6919], ["O", "2i", 0.0834, 0.9199, 0.0936], ["O", "2i", 0.1144, 0.6728, 0.2133], ["O", "2i", 0.1742, 0.3788, 0.2247], ["O", "2i", 0.2775, 0.9185, 0.6642], ["O", "2i", 0.2903, 0.659, 0.4647], ["O", "2i", 0.3409, 0.0384, 0.3685], ["O", "2i", 0.3788, 0.169, 0.9269], ["O", "2i", 0.4502, 0.7051, 0.739], ["O", "2i", 0.4816, 0.2844, 0.7115]], "relaxed_in": "r²SCAN+U (U = 1.7 eV on Mn)", "starting_structure": "a guess, made by putting other elements into another crystal's structure, and relaxing or resizing it with learned potentials"}, "ground_state": {"method": "r²SCAN+U", "program": "our DFT code", "energy_above_hull_meV_per_atom": 0, "magnetic_order": "ferromagnetic", "kind_of_order_is_decided_in_this_method": false}, "notes_on_the_results": {"notes": ["The highest energy at which K 3p holds most of the states is −12.36 eV, and the next band begins 1.35 eV above that.", "The rest of the states lies in shells that aren't named, such as most elements' outer s, or in no orbital, as between the atoms. At the conduction-band bottom it is so large that the named shells are a poor description. Most metals' empty p shells aren't projected on, so their neighbours' counts and shares take in part of that weight.", "The remaining notes are on the crystal's structure and ground state.", "The magnetic order is undecided, since the lowest states are too close to rank with confidence.", "The gap depends on the order: in r²SCAN+U and on the same k-points, another state, with opposed spins and no net moment, has a gap that is 0.16 eV wider."]}, "run_times": {"this_property": ["Our DFT code, r²SCAN+U single point with density of states (34 atoms, 48 k-points, 432-point k-mesh for the density of states, spin-polarised): 3.3 min on 16 vCPUs (AMD EPYC)."]}}